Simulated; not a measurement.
{"material": "amorphous Mg₀.₅Zr₀.₅O₀.₉₁N₀.₃₉ on GaN", "family": "amorphous insulators on GaN and silicon carbide", "design": {"channel": "GaN", "host": "Zr", "guest": "Mg", "share": 0.5, "nitrogen": 0.3}, "what": "one cell of amorphous Mg₀.₅Zr₀.₅O₀.₉₁N₀.₃₉", "formula": "Mg25Zr25N20O45", "method": "Quenched from the melt with the learned potential PET-MAD, which also gave the vibrations, and relaxed with its cell in r²SCAN (our DFT code). The gap with vibrations is from one snapshot, so its difference from the gap at rest is noisy. A gap is at Γ. It passes over one filled level for every 20 anions, and up to as many empty ones that are spread over fewer than ten atoms. The optical permittivity is from r²SCAN in VASP.", "check_against_measurements": {"summary": "Barriers for holes were compared with 18 photoemission values from three groups, mostly of simple oxides on GaN. A change of insulator within one group's values was 0.63 eV off, against 1.03 eV for predicting no change, but among the metal oxides alone it was hardly better than predicting no change. Barriers for electrons failed the same check (1.6 eV off, no better than no change), and oxynitrides, the interface's own dipole and the other properties are unchecked.", "properties": {"barrier for holes": {"bar": "missed, with an error in a change of 0.63 eV, where 0.5 was allowed and predicting no change gives 1.03", "least_change_taken_as_resolved": "0.65 eV"}}, "failed": {"barrier for electrons": "an error in a change of 1.63 eV, against a bar of 0.50 and 1.60 for predicting no change"}}, "known_limit": "Against 12 measured cases on GaN and SiC, ten of this method's conduction edges were within about 0.8 eV, as often high as low. MgO's was about 3 eV too low, and that of an oxide of Al and Ti 1.5 eV too high. So a change in the barrier for electrons between insulators was no better than predicting none.", "caveats": ["By our own rule, a cell is partly crystallised if its cations' strongest Bragg peak is over half a perfect crystal's. Glassy ones have 0.15 to 0.4 of it, and some lie between.", "The hybrid's gaps of these glasses can miss those of real films by about 2 eV either way. Silica's is 9.9 eV against a measured 8.9 (Afanas'ev and Stesmans, 2000), and MgO's barriers on GaN are 2.3 eV for holes and 0.1 for electrons, against a measured 1.2 and 2.8 (Supardan and colleagues, 2019)."], "quench_ps": 13.8, "partly_crystallised": false, "density_g_cm3": 4.159, "optical_permittivity_zz": 4.287, "gap_ev": {"r2scan": 3.192, "hse06": 3.995, "dielectric_dependent_pbe0": 4.599, "dielectric_dependent_pbe0_with_vibrations": 4.252}, "cations": {"Mg": {"anions_around": 4.48, "median_bond_angstrom": 2.03}, "Zr": {"anions_around": 5.76, "median_bond_angstrom": 2.14}}, "largest_force_left_ev_angstrom": 0.052, "structure_from_learned_potential": {"lattice_angstrom": [[11.576, 0.0, 0.0], [0.0, 11.576, 0.0], [0.0, 0.0, 11.576]], "sites_fractional": [["Zr", 0.7738, 0.8567, 0.1023], ["Mg", 0.4198, 0.7042, 0.8288], ["Mg", 0.5782, 0.6962, 0.4778], ["Mg", 0.8724, 0.8954, 0.3407], ["Mg", 0.1689, 0.1924, 0.1501], ["O", 0.1672, 0.6925, 0.6258], ["O", 0.03, 0.1108, 0.083], ["N", 0.4972, 0.7137, 0.3064], ["Zr", 0.9552, 0.6612, 0.1277], ["Zr", 0.2799, 0.2379, 0.912], ["O", 0.4893, 0.9831, 0.797], ["N", 0.9251, 0.807, 0.0177], ["Mg", 0.2687, 0.8237, 0.0732], ["O", 0.8411, 0.997, 0.2001], ["O", 0.6136, 0.3999, 0.9824], ["O", 0.0442, 0.5912, 0.2645], ["O", 0.6777, 0.1774, 0.8325], ["O", 0.3827, 0.9007, 0.468], ["O", 0.9796, 0.6388, 0.511], ["Mg", 0.7565, 0.339, 0.3403], ["O", 0.0809, 0.5965, 0.012], ["Zr", 0.3631, 0.2869, 0.6538], ["Mg", 0.1861, 0.5482, 0.726], ["Mg", 0.6074, 0.9119, 0.8957], ["Zr", 0.0141, 0.0835, 0.4776], ["Zr", 0.4852, 0.9357, 0.6213], ["Zr", 0.2401, 0.5189, 0.0113], ["N", 0.8373, 0.0305, 0.4851], ["O", 0.6353, 0.0538, 0.6178], ["Mg", 0.5456, 0.1356, 0.7407], ["O", 0.6588, 0.7739, 0.9923], ["Zr", 0.819, 0.1277, 0.9067], ["Mg", 0.6448, 0.4168, 0.5698], ["O", 0.031, 0.168, 0.3216], ["O", 0.7311, 0.5455, 0.6323], ["N", 0.4866, 0.4284, 0.6619], ["N", 0.8474, 0.5407, 0.0489], ["Zr", 0.0428, 0.8199, 0.5705], ["N", 0.4128, 0.1141, 0.6009], ["Zr", 0.4626, 0.4502, 0.8525], ["O", 0.5604, 0.6004, 0.8493], ["Mg", 0.4291, 0.4599, 0.476], ["N", 0.8954, 0.7966, 0.6541], ["Mg", 0.9565, 0.5473, 0.9048], ["Zr", 0.1182, 0.5938, 0.4252], ["N", 0.0058, 0.4942, 0.7427], ["O", 0.1883, 0.8973, 0.9373], ["O", 0.3093, 0.5769, 0.473], ["N", 0.6045, 0.9013, 0.1818], ["Zr", 0.3716, 0.1363, 0.4214], ["Mg", 0.0452, 0.4208, 0.2392], ["O", 0.5809, 0.5944, 0.1122], ["O", 0.5869, 0.5286, 0.4502], ["O", 0.3017, 0.1804, 0.2571], ["O", 0.1769, 0.3678, 0.1495], ["O", 0.3769, 0.3963, 0.0108], ["Mg", 0.5861, 0.5531, 0.2841], ["Zr", 0.0675, 0.3236, 0.7481], ["O", 0.3094, 0.8899, 0.6846], ["O", 0.7171, 0.0028, 0.002], ["N", 0.7921, 0.2183, 0.0572], ["O", 0.2729, 0.115, 0.0303], ["O", 0.5244, 0.1548, 0.0874], ["N", 0.2084, 0.1665, 0.7656], ["N", 0.6309, 0.8654, 0.4855], ["Zr", 0.512, 0.751, 0.1036], ["Zr", 0.9071, 0.1667, 0.1966], ["O", 0.946, 0.2127, 0.8112], ["Mg", 0.1637, 0.3192, 0.5025], ["Mg", 0.701, 0.614, 0.9487], ["Mg", 0.3306, 0.9431, 0.8553], ["N", 0.3423, 0.3028, 0.4651], ["O", 0.723, 0.9007, 0.7747], ["O", 0.0727, 0.986, 0.6321], ["Zr", 0.8846, 0.6074, 0.6685], ["O", 0.748, 0.1745, 0.293], ["O", 0.8899, 0.3515, 0.2314], ["Mg", 0.0475, 0.0765, 0.7715], ["Zr", 0.3434, 0.6383, 0.2856], ["Mg", 0.865, 0.8248, 0.8382], ["Zr", 0.6811, 0.1218, 0.4586], ["O", 0.8347, 0.6507, 0.833], ["N", 0.0306, 0.9026, 0.4124], ["O", 0.8399, 0.7587, 0.2351], ["Zr", 0.3191, 0.7462, 0.5531], ["O", 0.6531, 0.4072, 0.2274], ["N", 0.4387, 0.2607, 0.8282], ["N", 0.324, 0.657, 0.1116], ["O", 0.7076, 0.2887, 0.4913], ["O", 0.1577, 0.3673, 0.8992], ["O", 0.4139, 0.4715, 0.2731], ["N", 0.4779, 0.7292, 0.6331], ["Mg", 0.502, 0.4346, 0.1188], ["Mg", 0.2408, 0.0414, 0.6301], ["Mg", 0.5746, 0.2378, 0.951], ["Zr", 0.76, 0.9124, 0.6061], ["N", 0.2181, 0.7448, 0.3827], ["O", 0.1374, 0.4246, 0.382], ["O", 0.4244, 0.8243, 0.9586], ["O", 0.2106, 0.3922, 0.6512], ["N", 0.5374, 0.0824, 0.3451], ["N", 0.3147, 0.5618, 0.8515], ["O", 0.2096, 0.0549, 0.4497], ["Mg", 0.5788, 0.5945, 0.6855], ["Mg", 0.2877, 0.3525, 0.2875], ["O", 0.1255, 0.8759, 0.1679], ["O", 0.3542, 0.9189, 0.2169], ["Mg", 0.3857, 0.0792, 0.1499], ["Zr", 0.7617, 0.3935, 0.0916], ["Zr", 0.1927, 0.9075, 0.3281], ["Zr", 0.6527, 0.0805, 0.1692], ["Zr", 0.5175, 0.8981, 0.3391], ["Zr", 0.0467, 0.9408, 0.0197], ["O", 0.0441, 0.2284, 0.5787], ["O", 0.9446, 0.9905, 0.8744]]}, "structure_after_r2scan": {"lattice_angstrom": [[11.521, -0.192, -0.088], [-0.192, 11.644, -0.099], [-0.088, -0.099, 11.576]], "sites_fractional": [["Zr", 0.7763, 0.8586, 0.1005], ["Mg", 0.4297, 0.6985, 0.8248], ["Mg", 0.5707, 0.7027, 0.4785], ["Mg", 0.8668, 0.8974, 0.3411], ["Mg", 0.1631, 0.1902, 0.1573], ["O", 0.1625, 0.6914, 0.6222], ["O", 0.022, 0.1075, 0.084], ["N", 0.4943, 0.7131, 0.3075], ["Zr", 0.9635, 0.6725, 0.1273], ["Zr", 0.2775, 0.2396, 0.9173], ["O", 0.491, 0.9833, 0.7963], ["N", 0.925, 0.813, 0.0143], ["Mg", 0.2667, 0.8171, 0.0718], ["O", 0.8338, 0.0011, 0.2058], ["O", 0.614, 0.3987, 0.9857], ["O", 0.0505, 0.5954, 0.2609], ["O", 0.6808, 0.1778, 0.8362], ["O", 0.3854, 0.8983, 0.47], ["O", 0.9719, 0.6326, 0.5076], ["Mg", 0.7562, 0.3403, 0.3415], ["O", 0.0879, 0.6034, 0.0101], ["Zr", 0.3581, 0.2797, 0.6598], ["Mg", 0.1879, 0.5509, 0.7235], ["Mg", 0.607, 0.9093, 0.8958], ["Zr", 0.0182, 0.0832, 0.4745], ["Zr", 0.4894, 0.9372, 0.6205], ["Zr", 0.2421, 0.5194, 0.0044], ["N", 0.8398, 0.0331, 0.4843], ["O", 0.6377, 0.0578, 0.6181], ["Mg", 0.5465, 0.1385, 0.7416], ["O", 0.661, 0.7712, 0.9913], ["Zr", 0.8214, 0.1279, 0.9096], ["Mg", 0.6398, 0.4124, 0.5715], ["O", 0.0367, 0.1673, 0.3199], ["O", 0.7331, 0.5353, 0.6401], ["N", 0.485, 0.4249, 0.6659], ["N", 0.852, 0.5454, 0.0496], ["Zr", 0.0407, 0.8205, 0.5686], ["N", 0.4135, 0.1151, 0.6015], ["Zr", 0.4684, 0.4475, 0.8531], ["O", 0.5682, 0.5974, 0.8449], ["Mg", 0.4204, 0.4622, 0.4916], ["N", 0.8907, 0.7961, 0.646], ["Mg", 0.9601, 0.5519, 0.9047], ["Zr", 0.1147, 0.5942, 0.4271], ["N", 0.008, 0.4951, 0.7429], ["O", 0.1936, 0.8924, 0.9363], ["O", 0.3063, 0.5785, 0.4747], ["N", 0.6029, 0.8986, 0.1814], ["Zr", 0.371, 0.1377, 0.4205], ["Mg", 0.0466, 0.4261, 0.2344], ["O", 0.5815, 0.5923, 0.1172], ["O", 0.5795, 0.5347, 0.4619], ["O", 0.3035, 0.1812, 0.2574], ["O", 0.1748, 0.3625, 0.1525], ["O", 0.3752, 0.3975, 0.0101], ["Mg", 0.5817, 0.5514, 0.2923], ["Zr", 0.0669, 0.3272, 0.7486], ["O", 0.3069, 0.8902, 0.6804], ["O", 0.719, 0.0024, 0.0026], ["N", 0.7926, 0.2229, 0.0585], ["O", 0.2601, 0.1162, 0.032], ["O", 0.523, 0.1471, 0.085], ["N", 0.2098, 0.1734, 0.7623], ["N", 0.6289, 0.8689, 0.4868], ["Zr", 0.5131, 0.7431, 0.1026], ["Zr", 0.9045, 0.171, 0.1987], ["O", 0.946, 0.2125, 0.8103], ["Mg", 0.1611, 0.3237, 0.5025], ["Mg", 0.7106, 0.6168, 0.9441], ["Mg", 0.3353, 0.9288, 0.8509], ["N", 0.3375, 0.3013, 0.4683], ["O", 0.722, 0.9012, 0.7728], ["O", 0.0741, 0.987, 0.6297], ["Zr", 0.8863, 0.6042, 0.6673], ["O", 0.7481, 0.177, 0.2944], ["O", 0.8905, 0.3543, 0.2353], ["Mg", 0.0464, 0.0821, 0.7651], ["Zr", 0.3403, 0.6338, 0.2856], ["Mg", 0.8654, 0.8273, 0.8343], ["Zr", 0.6844, 0.1227, 0.4594], ["O", 0.8431, 0.6544, 0.8312], ["N", 0.0277, 0.8991, 0.4111], ["O", 0.8431, 0.7618, 0.231], ["Zr", 0.3171, 0.7487, 0.5543], ["O", 0.6545, 0.4115, 0.2316], ["N", 0.4386, 0.2597, 0.8325], ["N", 0.3294, 0.6575, 0.1117], ["O", 0.7059, 0.2904, 0.4909], ["O", 0.1566, 0.3677, 0.9019], ["O", 0.4121, 0.4712, 0.2722], ["N", 0.477, 0.73, 0.636], ["Mg", 0.5025, 0.4337, 0.1208], ["Mg", 0.2433, 0.0394, 0.63], ["Mg", 0.578, 0.2353, 0.9543], ["Zr", 0.7614, 0.9155, 0.6049], ["N", 0.2184, 0.7441, 0.3824], ["O", 0.1332, 0.4275, 0.3829], ["O", 0.4307, 0.8188, 0.9529], ["O", 0.2106, 0.3944, 0.6523], ["N", 0.5383, 0.0807, 0.3448], ["N", 0.3191, 0.5593, 0.8501], ["O", 0.2119, 0.0498, 0.4469], ["Mg", 0.5792, 0.5919, 0.6787], ["Mg", 0.2865, 0.3511, 0.2904], ["O", 0.12, 0.8625, 0.1626], ["O", 0.349, 0.9222, 0.2181], ["Mg", 0.379, 0.0796, 0.1478], ["Zr", 0.7636, 0.399, 0.0955], ["Zr", 0.1873, 0.901, 0.324], ["Zr", 0.6501, 0.0772, 0.1709], ["Zr", 0.5125, 0.8989, 0.3353], ["Zr", 0.0521, 0.9444, 0.0134], ["O", 0.0445, 0.2266, 0.5788], ["O", 0.9505, 0.9906, 0.8691]]}, "run_times": ["r²SCAN and HSE06 on the channel's crystal in our DFT code (4 atoms): 11 s on 16 vCPUs (Intel Xeon).", "melt, quench and vibrations of the glass with PET-MAD, 6 runs (115 atoms): 2,137 to 2,238 s each on 4 vCPUs (AMD EPYC).", "r²SCAN relaxation of the glass in our DFT code, 6 runs (115 atoms): 210 to 1,038 s each on 16 vCPUs (AMD EPYC, Intel Xeon).", "levels of the glass in our DFT code, once with HSE06 and twice with dielectric-dependent PBE0, 6 runs (115 atoms): 276 to 487 s each on 16 vCPUs (AMD EPYC, Intel Xeon).", "melt and quench of the insulator on the channel with PET-MAD, 10 runs (296 atoms): 733 to 1,721 s each on 16 vCPUs (AMD EPYC, Intel Xeon).", "r²SCAN relaxation of the stack in our DFT code, 10 runs (386 atoms): 341 to 924 s each on 16 vCPUs (AMD EPYC, Intel Xeon)."]}